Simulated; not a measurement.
{"material": "ZnO with Mg on 41.7% of the cation sites, stress-free", "wanted": "its permittivity, stiffness and piezoelectric constants", "series": ["ZnO with n Mg on cation sites, in a cell of 48 formula units, stress-free: the number n changes", "Wurtzites with 20 Mg on cation sites, in a cell of 48 formula units, stress-free: the host changes", "ZnO with 20 X on cation sites, in a cell of 48 formula units, stress-free: the element X changes"], "method": "Plane-wave PAW DFT in our DFT code, at 0 K, in a neutral periodic cell of 48 formula units, Zn28Mg20O48, with a smooth cutoff centred at 570 eV (510 in HSE06). Structures were searched with the learned potential PET-MAD, and relaxed on the forces of r²SCAN+rVV10. The cations are in one fixed quasi-random arrangement. The cell's a and c are relaxed, and it keeps its hexagonal shape. Values in r²SCAN, PBEsol, LDA and HSE06 are each relaxed again in that functional, on its own lattice. Gaps are between the last filled and the first empty level on four k-points that include Γ, after a search for lower electronic states. Optical permittivities and Born charges are by perturbation theory, on k-points that our DFT code refines. The ions' harmonic response, the stiffness and the Berry phases are by finite differences on a shifted 2×2×2 k-mesh, and in HSE06 on those four points.", "definitions": "Permittivities are relative and at fixed strain, stiffnesses are at fixed field, and piezoelectric constants are the proper ones. All are those of one domain, with no part from moving walls, hopping defects or a change of phase. Axis 3 is c, from a cation to the anion that it bonds along c, and the tensors are averaged about it. d33f = e33/C33 and e31f = e31 − e33·C13/C33 are a clamped film's, kt² = e33²/(e33² + ε₀·ε33·C33), and the sound speed is the longitudinal one at open circuit. The effective polar frequency is that at which one vibration with all the Born charges' strength would give the ions' part of the permittivity. The shifts are means along axis 3, for a field or a strain along it, and linearity is tested only there. Coordinations are Hoppe's effective ones.", "known_errors": ["Mean errors of r²SCAN+rVV10 against measurements at room temperature, with marks that were set beforehand: undoped wurtzites' stiffness, 5% on 15 values (mark 10%); undoped wurtzites' piezoelectric constants, 17% on 6 values (mark 20%); undoped wurtzites' static permittivity, 8% on 5 values (mark 15%); d33 in wurtzite alloys other than AlScN, 57% on 4 values (mark 30%), which misses; their gain in d33, 37% on 6 changes with doping (mark 50%); wurtzites' optical permittivity, 12% on 11 values (mark 10%) and 37% on 5 changes with doping (mark 50%), which misses.", "For ZnO and its alloys alone, the sizes were off by these amounts: static permittivity +12 to +18% (2 values); constants e +9 to +43% (3 values); constants d +71 to +122% (2 values); stiffness −19 to +14% (5 values); optical permittivity +13 to +20% (7 values).", "Most alloys' measured values are films' or resonators', and laboratories differ by up to about half, so that error may not all be the method's. Strained films, GaN's piezoelectric constants and hosts other than AlN, GaN and ZnO weren't checked against measurements.", "Against denser k-meshes, in three alloys, the semilocal permittivities, stiffnesses and e33 moved by 0.2% at most, and the shears' e by under 2%.", "In 8 polar cells VASP, along our DFT code's patterns of shifts, differed on average by 12.6% in the ions' part of ε33, 1.2% in e33 and 0.3% in C33.", "In 12 nitride alloys, the standard deviation between two or three quasi-random arrangements was 0 to 8% in e33, 1 to 12% in d33f and 0 to 5% in ε33."], "phases": {"wurtzite": {"static_permittivity_33": {"r²SCAN+rVV10": 7.97, "r²SCAN": 8.05, "PBEsol": 8.7, "LDA": 8.21, "HSE06": 7.85}, "static_permittivity_11": {"r²SCAN+rVV10": 6.98, "r²SCAN": 7.05, "PBEsol": 7.64, "LDA": 7.25, "HSE06": 6.82}, "optical_permittivity_33": {"r²SCAN+rVV10": 3.59, "r²SCAN": 3.57, "PBEsol": 4.0, "LDA": 3.92, "HSE06": 3.3}, "optical_permittivity_11": {"r²SCAN+rVV10": 3.53, "r²SCAN": 3.5, "PBEsol": 3.92, "LDA": 3.84, "HSE06": 3.25}, "e33_C_per_m2": {"r²SCAN+rVV10": 1.5, "r²SCAN": 1.43, "PBEsol": 1.43, "LDA": 1.5, "HSE06": 1.36}, "e31_C_per_m2": {"r²SCAN+rVV10": -0.66, "r²SCAN": -0.63, "PBEsol": -0.64, "LDA": -0.68, "HSE06": -0.59}, "e15_C_per_m2": {"r²SCAN+rVV10": -0.47, "r²SCAN": -0.45, "PBEsol": -0.46, "LDA": -0.49, "HSE06": -0.42}, "d33_pm_per_V": {"r²SCAN+rVV10": 16.4, "r²SCAN": 14.9, "PBEsol": 15.9, "LDA": 16.0, "HSE06": 13.3}, "d31_pm_per_V": {"r²SCAN+rVV10": -7.4, "r²SCAN": -6.8, "PBEsol": -7.2, "LDA": -7.3, "HSE06": -5.9}, "d15_pm_per_V": {"r²SCAN+rVV10": -10.7, "r²SCAN": -10.0, "PBEsol": -11.0, "LDA": -11.3, "HSE06": -8.7}, "d33f_pm_per_V": {"r²SCAN+rVV10": 7.9, "r²SCAN": 7.53, "PBEsol": 7.85, "LDA": 7.62, "HSE06": 7.13}, "e31f_C_per_m2": {"r²SCAN+rVV10": -1.52, "r²SCAN": -1.42, "PBEsol": -1.43, "LDA": -1.53, "HSE06": -1.3}, "thickness_coupling_kt2_percent": {"r²SCAN+rVV10": 14.3, "r²SCAN": 13.2, "PBEsol": 12.7, "LDA": 13.6, "HSE06": 12.3}, "C33_GPa": {"r²SCAN+rVV10": 189, "r²SCAN": 190, "PBEsol": 182, "LDA": 197, "HSE06": 191}, "C11_GPa": {"r²SCAN+rVV10": 207, "r²SCAN": 206, "PBEsol": 196, "LDA": 212, "HSE06": 208}, "C12_GPa": {"r²SCAN+rVV10": 122, "r²SCAN": 117, "PBEsol": 113, "LDA": 126, "HSE06": 113}, "C13_GPa": {"r²SCAN+rVV10": 108, "r²SCAN": 104, "PBEsol": 101, "LDA": 113, "HSE06": 99}, "C44_GPa": {"r²SCAN+rVV10": 44, "r²SCAN": 45, "PBEsol": 42, "LDA": 43, "HSE06": 49}, "sound_speed_along_c_km_per_s": {"r²SCAN+rVV10": 6.97, "r²SCAN": 6.96, "PBEsol": 6.8, "LDA": 6.98, "HSE06": 6.97}, "gap_eV": {"r²SCAN+rVV10": 2.22, "r²SCAN": 2.25, "PBEsol": 1.65, "LDA": 1.77, "HSE06": 3.47}, "lattice_constants_A": {"r²SCAN+rVV10": [3.243, 5.144], "r²SCAN": [3.25, 5.162], "PBEsol": [3.25, 5.167], "LDA": [3.21, 5.105], "HSE06": [3.258, 5.17]}, "what_explains_them_in_r²SCAN+rVV10": {"c_over_a": 1.586, "mean_u": 0.3843, "least_and_most_buckling_of_a_column_A": [0.59, 0.6], "volume_per_cation_site_A3": 23.43, "density_g_per_cm3": 4.555, "by_element": {"Zn": {"coordination": 4.0, "bond_A": 1.972, "bader_charge_e": 1.27, "born_charge_11_33_e": [2.0, 2.04], "shift_against_O_pm_per_MV_per_cm": 0.29, "shift_against_O_pm_per_percent_of_strain": 1.34}, "Mg": {"coordination": 4.0, "bond_A": 1.961, "bader_charge_e": 1.73, "born_charge_11_33_e": [1.87, 1.97], "shift_against_O_pm_per_MV_per_cm": 0.26, "shift_against_O_pm_per_percent_of_strain": 1.49}, "O": {"coordination": 4.0, "bond_A": 1.968, "bader_charge_e": -1.47, "born_charge_11_33_e": [-1.95, -2.01]}}, "effective_polar_frequency_11_33_per_cm": [452, 414], "ions'_part_of_the_permittivity_33": {"linear": 4.38, "between fields of ±1 MV/cm": 4.39}, "with_the_ions_clamped": {"e33_C_per_m2": -0.44, "C33_GPa": 288}, "ions'_part_of_e33_C_per_m2": {"linear": 1.93, "between strains of ±0.5%": 1.93}}}}, "changes": {"from": "ZnO, stress-free", "the wurtzite phase's static permittivity along c": {"r²SCAN+rVV10": -1.55, "r²SCAN": -1.6, "PBEsol": -2.16, "LDA": -1.9, "HSE06": -1.19, "methods_agree_on_the_sign": "yes"}, "the wurtzite phase's e33, in C/m²": {"r²SCAN+rVV10": 0.17, "r²SCAN": 0.17, "PBEsol": 0.18, "LDA": 0.18, "HSE06": 0.2, "methods_agree_on_the_sign": "yes"}, "the wurtzite phase's d33 with its plane clamped, in pm/V": {"r²SCAN+rVV10": 1.95, "r²SCAN": 1.82, "PBEsol": 2.1, "LDA": 2.11, "HSE06": 1.83, "methods_agree_on_the_sign": "yes"}, "the wurtzite phase's thickness coupling kt², in %": {"r²SCAN+rVV10": 5.7, "r²SCAN": 5.4, "PBEsol": 5.8, "LDA": 6.1, "HSE06": 5.2, "methods_agree_on_the_sign": "yes"}, "the wurtzite phase's C33, in GPa": {"r²SCAN+rVV10": -34, "r²SCAN": -31, "PBEsol": -35, "LDA": -42, "HSE06": -28, "methods_agree_on_the_sign": "yes"}}, "r²SCAN+rVV10_structure_of_the_wurtzite_phase": {"cell_A": [[9.729, 0.0, 0.0], [0.0, 11.234, 0.0], [0.0, 0.0, 10.289]], "fractional_positions": {"Zn": "0.9998 0.9987 0.9986; 0.1695 0.2496 0.9998; 0.0001 0.0005 0.4991; 0.1646 0.2518 0.5001; 0.9999 0.1681 0.7510; 0.1690 0.4167 0.7519; 0.9989 0.6652 0.2490; 0.1653 0.9159 0.2508; 0.9993 0.4985 0.5009; 0.0008 0.6673 0.7509; 0.1666 0.9167 0.7500; 0.3335 0.1685 0.2516; 0.4996 0.4164 0.2516; 0.5019 0.2502 0.5019; 0.4979 0.7509 0.0013; 0.5014 0.9175 0.2505; 0.4986 0.9153 0.7510; 0.8320 0.2493 0.0013; 0.6662 0.9998 0.5010; 0.8335 0.2494 0.5003; 0.6667 0.1672 0.7517; 0.8330 0.4171 0.7510; 0.6641 0.4990 0.0001; 0.8329 0.9147 0.2494; 0.6695 0.5008 0.4996; 0.8326 0.7483 0.5001; 0.6658 0.6675 0.7514; 0.8345 0.9176 0.7494", "Mg": "0.0004 0.1654 0.2474; 0.1669 0.4168 0.2487; 0.0000 0.4993 0.9980; 0.1654 0.7507 0.0000; 0.1647 0.7501 0.4995; 0.3318 0.0010 0.0008; 0.4995 0.2515 0.9993; 0.3331 0.0007 0.4985; 0.3328 0.1659 0.7491; 0.5017 0.4173 0.7484; 0.3364 0.5007 0.0010; 0.3332 0.6674 0.2519; 0.3321 0.5004 0.5009; 0.5014 0.7501 0.4994; 0.3333 0.6674 0.7514; 0.6679 0.9986 0.9980; 0.6663 0.1659 0.2497; 0.8331 0.4161 0.2479; 0.8347 0.7496 0.9974; 0.6675 0.6667 0.2481", "O": "0.9994 0.9992 0.1914; 0.1662 0.2502 0.1926; 0.9999 0.1667 0.4391; 0.1670 0.4178 0.4401; 0.0004 0.0014 0.6915; 0.1670 0.2504 0.6925; 0.0004 0.1670 0.9435; 0.1687 0.4178 0.9448; 0.9998 0.4983 0.1895; 0.1670 0.7490 0.1918; 0.9996 0.6657 0.4420; 0.1671 0.9164 0.4429; 0.0009 0.4996 0.6937; 0.1674 0.7498 0.6912; 0.0006 0.6659 0.9429; 0.1674 0.9164 0.9424; 0.3329 0.0007 0.1926; 0.5008 0.2499 0.1907; 0.3333 0.1677 0.4445; 0.4998 0.4175 0.4449; 0.3331 0.0003 0.6903; 0.4995 0.2504 0.6946; 0.3351 0.1661 0.9402; 0.4991 0.4164 0.9394; 0.3331 0.5012 0.1928; 0.4998 0.7497 0.1946; 0.3329 0.6673 0.4436; 0.4994 0.9167 0.4430; 0.3351 0.5012 0.6924; 0.4993 0.7493 0.6907; 0.3316 0.6668 0.9427; 0.4988 0.9178 0.9434; 0.6673 0.0003 0.1895; 0.8332 0.2491 0.1938; 0.6667 0.1661 0.4408; 0.8338 0.4157 0.4396; 0.6661 0.0001 0.6937; 0.8330 0.2503 0.6922; 0.6652 0.1658 0.9445; 0.8329 0.4165 0.9435; 0.6666 0.5000 0.1928; 0.8330 0.7489 0.1887; 0.6663 0.6669 0.4392; 0.8331 0.9160 0.4422; 0.6675 0.5010 0.6919; 0.8333 0.7500 0.6929; 0.6661 0.6672 0.9442; 0.8333 0.9156 0.9413"}}, "run_times": ["one phase's search with PET-MAD, and its r²SCAN+rVV10 relaxations in our DFT code (96 atoms): 119 s on 4 vCPUs (AMD EPYC).", "one phase's search with PET-MAD, and its r²SCAN+rVV10 relaxations in our DFT code (96 atoms): 92 s on 8 vCPUs (AMD EPYC).", "r²SCAN+rVV10 relaxations and responses to fields and strains, for 1 phase, in our DFT code (96 atoms): 5,374 s on 8 vCPUs (AMD EPYC).", "the phases relaxed again in r²SCAN, in our DFT code, with steps from PET-MAD (96 atoms): 63 s on 4 vCPUs (AMD EPYC).", "r²SCAN relaxations and responses to fields and strains, for 1 phase, in our DFT code (96 atoms): 74 s on one H100.", "the phases relaxed again in PBEsol, in our DFT code, with steps from PET-MAD (96 atoms): 31 s on 4 vCPUs (AMD EPYC).", "PBEsol relaxations and responses to fields and strains, for 1 phase, in our DFT code (96 atoms): 64 s on one H200.", "the phases relaxed again in LDA, in our DFT code, with steps from PET-MAD (96 atoms): 46 s on 4 vCPUs (AMD EPYC).", "LDA relaxations and responses to fields and strains, for 1 phase, in our DFT code (96 atoms): 62 s on one H200.", "HSE06 relaxations and responses to fields and strains, for 1 phase, in our DFT code (96 atoms): 218 s on one H200."]}